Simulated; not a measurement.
{"material": "amorphous SiO₂/largely crystalline HfO₂ with an oxide layer of 75% Ge and 25% Mg", "family": "dipole layers between amorphous silica and largely crystalline hafnia", "design": {"dopant": "Mg", "codopant": "Ge", "share": 75}, "added_cations_1e14_per_cm2": {"Ge": 5.44, "Mg": 1.81}, "method": "Learned potentials made this structure. NEP89 quenched the two films, and PET-MAD relaxed them, and then, with every mass set to 25 u, melted the middle of the stack at 5000 K, held it at 3200 K for 4.5 ps, cooled it to 1400 K in 9 ps and then to 100 K, and relaxed it. r²SCAN at 500 eV (PAW, Γ point, dipole correction) then relaxed it for up to 12 steps, towards 0.12 eV/Å. Atoms tagged 0 stayed where the potentials put them, and those tagged 2 moved as one body. The undoped stacks' and crystalline oxides' values were calculated beforehand in the DFT code, with the same PAW files. A threshold shift is the vacuum step of a blank, which is the same stack with a layer of HfO₂, less this stack's.", "check_against_measurements": "This method missed its check: for six elements, differences between mean shifts were 0.32 V off, where 0.25 was allowed and predicting no change gives 0.44. That supports a large change's direction, and not its size. The other quantities are unchecked. No measured shift was compared for Ge.", "limits": "There is no silicon channel, gate metal or fixed charge, and the layer was put at the interface by hand. The potentials have no explicit long-range electrostatics. PET-MAD's energies favour large dipoles more than r²SCAN's do, so it probably exaggerates differences between layers. The slab's free faces can set its gap. The melt's height is fixed by an assumed volume for each oxide, which the added thickness mostly repeats.", "note": "This is one small glass. Its step scatters from glass to glass by 0.6 to 1.2 V, depending on the layer, so only the mean of many is a prediction. A state's shares are as the DFT code divides it among the atoms, and another division would give other shares.", "zero_of_the_shifts": "The blank only adds HfO₂ to HfO₂, which should shift nothing, yet its vacuum step lies 0.26 ± 0.05 V from that of the stack with no layer, for an unknown cause. So the zero of these shifts is unsure by about that much, and those from the blank were mostly more negative than the measured ones. This layer's mean shift is negative from the blank and positive from the stack with no layer, so the calculation doesn't show which way it moves a threshold.", "threshold_shift_of_all_cells_V": {"mean": -0.193, "standard_error": 0.07, "cells": 127, "mean_from_the_stack_with_no_layer": 0.063}, "r2SCAN": {"vacuum_step_hafnia_less_silica_eV": -1.829, "slab_gap_eV": 3.951, "highest_filled_state_shares": {"O": 0.94, "Si": 0.04, "Hf": 0.0, "Ge": 0.0, "Mg": 0.01}, "lowest_empty_state_shares": {"O": 0.56, "Si": 0.02, "Hf": 0.18, "Ge": 0.23, "Mg": 0.02}, "threshold_shift_V": 0.169, "largest_force_left_eV_per_angstrom": 0.106, "dopants": {"Ge": {"effective_coordination_number": 3.93, "oxygen_bond_angstrom": 1.75, "share_of_its_oxygens_on_Si": 0.24, "share_of_its_oxygens_on_Hf": 0.62}, "Mg": {"effective_coordination_number": 4.59, "oxygen_bond_angstrom": 2.035, "share_of_its_oxygens_on_Si": 0.44, "share_of_its_oxygens_on_Hf": 0.67}}, "Si_O_Si_bridges": 44, "oxygens_on_one_Si": 8, "O_O_bonds": 0}, "structure_from_the_learned_potentials": {"cell_angstrom": [10.5, 10.5, 29.0], "elements": "O O O O O O Si O O O O Si O Si O O O O O O Si Si O O O Si O O Si Si O O Si O O O Si Si O O O Si O Si O Si O O O O O Si Si Si O O Si Si O Si O Si O Si O O O Si O O O Si O Hf Hf O O Hf O Hf Hf O O Hf O O Hf O O O O O Hf Hf Hf O O O O O O Hf O Hf O O O Hf O Hf O Hf Hf Hf O O Hf O O O O O O Hf O O O O O O O O Hf O O O Hf Hf O O Hf Hf O O O Ge O Mg O O O O Ge Ge O Ge O Ge O Ge O O O Mg O O", "tags": "0111001010010010101010111001010000101100101101000110011100100100110111011222112211222222211111112221222212221112211111212111122211211221212221111111111111111111111111", "positions_angstrom": [[5.513, 0.102, 5.637], [9.801, 0.546, 9.916], [10.5, 6.476, 12.27], [6.108, 7.41, 10.614], [1.048, 9.253, 6.401], [4.401, 6.578, 8.525], [4.342, 3.408, 9.752], [0.268, 1.223, 5.596], [4.402, 3.988, 13.593], [9.171, 1.807, 7.582], [7.974, 6.078, 5.468], [5.168, 4.628, 12.267], [6.774, 4.021, 6.446], [9.333, 6.546, 8.21], [6.883, 1.313, 12.315], [2.059, 8.61, 8.714], [9.537, 8.777, 11.311], [5.366, 3.629, 8.528], [9.418, 6.62, 9.814], [2.837, 3.448, 9.088], [5.035, 7.786, 9.477], [8.251, 4.642, 6.246], [4.312, 4.582, 10.896], [8.007, 6.685, 12.07], [4.733, 2.111, 10.644], [6.03, 10.327, 8.651], [4.247, 4.987, 6.483], [6.325, 0.135, 10.179], [10.263, 1.562, 8.734], [2.392, 8.588, 10.301], [8.074, 7.434, 7.655], [4.642, 2.486, 6.229], [9.298, 1.867, 5.962], [9.106, 3.44, 5.524], [10.345, 0.565, 12.447], [2.879, 0.58, 6.136], [5.534, 0.902, 11.385], [1.493, 5.996, 11.902], [4.71, 0.629, 8.11], [7.489, 8.835, 5.541], [6.611, 3.999, 11.912], [4.408, 0.924, 6.52], [2.216, 7.274, 11.239], [0.117, 2.166, 12.474], [7.22, 0.104, 7.598], [3.218, 4.859, 14.412], [5.75, 8.758, 8.414], [9.016, 5.047, 7.636], [2.831, 7.26, 6.58], [1.396, 2.543, 11.516], [1.477, 9.765, 10.917], [1.318, 0.357, 6.516], [1.547, 7.996, 7.307], [1.511, 3.466, 10.128], [2.174, 5.351, 13.248], [1.381, 4.958, 10.677], [7.268, 7.373, 6.221], [4.265, 6.544, 6.903], [4.707, 0.101, 12.449], [5.257, 3.793, 6.915], [1.049, 0.831, 8.053], [6.479, 7.225, 12.197], [5.643, 7.14, 6.261], [7.098, 10.354, 5.986], [0.819, 2.3, 16.804], [3.986, 8.738, 10.278], [0.276, 7.023, 7.589], [10.409, 10.125, 11.121], [3.822, 6.202, 15.099], [0.237, 3.011, 9.262], [8.124, 0.929, 5.324], [9.352, 7.152, 11.346], [4.104, 2.243, 17.633], [0.456, 1.956, 23.245], [0.457, 7.211, 23.244], [5.709, 3.109, 23.667], [0.365, 9.657, 18.097], [5.713, 3.566, 18.329], [9.21, 8.36, 23.668], [9.208, 9.796, 22.14], [0.356, 0.644, 19.575], [0.871, 7.142, 17.816], [2.202, 8.358, 23.67], [7.456, 7.212, 23.249], [7.456, 0.707, 21.659], [3.956, 0.706, 21.657], [2.207, 4.545, 22.147], [5.707, 8.36, 23.676], [9.207, 5.918, 23.617], [5.721, 4.833, 19.988], [5.363, 8.492, 15.986], [2.865, 3.785, 15.586], [7.326, 7.816, 15.559], [2.27, 8.709, 18.297], [7.446, 0.913, 19.534], [9.095, 10.145, 20.03], [7.46, 3.433, 21.852], [3.957, 5.958, 21.662], [0.46, 5.949, 21.664], [9.001, 1.165, 16.143], [0.458, 3.424, 21.855], [3.956, 7.209, 23.248], [5.704, 0.669, 23.614], [2.206, 9.794, 22.138], [2.449, 8.639, 16.195], [0.457, 8.673, 21.845], [2.21, 5.916, 23.618], [5.708, 4.549, 22.143], [6.49, 8.292, 13.383], [3.874, 0.994, 19.444], [2.26, 4.782, 20.032], [5.706, 9.797, 22.144], [9.21, 4.547, 22.146], [7.434, 6.348, 19.477], [5.675, 7.374, 19.787], [9.216, 4.92, 20.009], [2.286, 3.424, 17.734], [3.936, 9.974, 18.148], [2.205, 3.106, 23.675], [9.292, 2.947, 11.903], [3.957, 3.432, 21.858], [9.211, 8.063, 16.22], [2.304, 7.327, 19.812], [3.956, 6.078, 19.575], [7.45, 2.4, 18.096], [9.206, 0.666, 23.612], [3.958, 8.68, 21.859], [0.456, 0.7, 21.66], [5.598, 2.066, 19.75], [9.462, 2.089, 19.515], [7.456, 5.959, 21.664], [2.048, 1.988, 19.204], [5.654, 8.797, 18.304], [9.207, 3.108, 23.672], [5.705, 5.918, 23.616], [7.826, 3.054, 14.274], [7.457, 1.963, 23.241], [0.645, 5.994, 19.553], [7.456, 8.68, 21.857], [2.205, 0.664, 23.611], [3.956, 1.959, 23.243], [9.116, 3.687, 18.374], [5.839, 10.039, 19.97], [7.589, 9.753, 15.006], [7.077, 7.499, 17.658], [7.494, 4.293, 15.491], [2.172, 10.066, 19.989], [4.599, 2.562, 15.6], [9.13, 3.896, 16.232], [3.994, 7.385, 17.866], [3.923, 4.719, 18.08], [7.467, 5.916, 14.976], [9.908, 8.146, 17.753], [10.075, 2.429, 15.616], [5.99, 3.819, 16.228], [7.69, 2.827, 12.56], [9.274, 7.36, 19.227], [3.825, 7.641, 16.043], [7.465, 4.905, 18.109], [7.346, 0.571, 16.115], [7.063, 10.337, 17.738], [5.867, 1.108, 15.349], [5.388, 6.14, 12.702], [6.012, 10.171, 13.809], [0.302, 2.582, 14.042], [0.528, 4.495, 18.167]]}, "structure_after_r2SCAN": {"cell_angstrom": [10.5, 10.5, 29.0], "elements": "O O O O O O Si O O O O Si O Si O O O O O O Si Si O O O Si O O Si Si O O Si O O O Si Si O O O Si O Si O Si O O O O O Si Si Si O O Si Si O Si O Si O Si O O O Si O O O Si O Hf Hf O O Hf O Hf Hf O O Hf O O Hf O O O O O Hf Hf Hf O O O O O O Hf O Hf O O O Hf O Hf O Hf Hf Hf O O Hf O O O O O O Hf O O O O O O O O Hf O O O Hf Hf O O Hf Hf O O O Ge O Mg O O O O Ge Ge O Ge O Ge O Ge O O O Mg O O", "tags": "0111001010010010101010111001010000101100101101000110011100100100110111011222112211222222211111112221222212221112211111212111122211211221212221111111111111111111111111", "positions_angstrom": [[5.513, 0.102, 5.637], [9.799, 0.58, 9.936], [10.498, 6.494, 12.25], [6.135, 7.387, 10.528], [1.048, 9.253, 6.401], [4.401, 6.578, 8.525], [4.337, 3.461, 9.748], [0.268, 1.223, 5.596], [4.444, 4.187, 13.559], [9.171, 1.807, 7.582], [7.974, 6.078, 5.468], [5.223, 4.761, 12.196], [6.774, 4.021, 6.446], [9.333, 6.546, 8.21], [6.925, 1.477, 12.211], [2.059, 8.61, 8.714], [9.608, 8.827, 11.325], [5.366, 3.629, 8.528], [9.451, 6.659, 9.801], [2.837, 3.448, 9.088], [5.022, 7.79, 9.454], [8.251, 4.642, 6.246], [4.322, 4.673, 10.86], [8.035, 6.744, 11.999], [4.744, 2.191, 10.641], [6.03, 10.327, 8.651], [4.247, 4.987, 6.483], [6.329, 0.17, 10.169], [10.263, 1.562, 8.734], [2.407, 8.662, 10.282], [8.074, 7.434, 7.655], [4.642, 2.486, 6.229], [9.298, 1.867, 5.962], [9.106, 3.44, 5.524], [10.416, 0.649, 12.46], [2.879, 0.58, 6.136], [5.57, 0.993, 11.357], [1.477, 6.055, 11.807], [4.71, 0.629, 8.11], [7.489, 8.835, 5.541], [6.662, 4.144, 11.807], [4.408, 0.924, 6.52], [2.176, 7.346, 11.181], [0.226, 2.241, 12.451], [7.22, 0.104, 7.598], [3.271, 5.168, 14.305], [5.75, 8.758, 8.414], [9.016, 5.047, 7.636], [2.831, 7.26, 6.58], [1.481, 2.587, 11.467], [1.521, 9.861, 10.892], [1.318, 0.357, 6.516], [1.547, 7.996, 7.307], [1.511, 3.497, 10.084], [2.212, 5.475, 13.13], [1.358, 5.004, 10.6], [7.268, 7.373, 6.221], [4.265, 6.544, 6.903], [4.703, 0.223, 12.408], [5.257, 3.793, 6.915], [1.049, 0.831, 8.053], [6.534, 7.323, 12.096], [5.643, 7.14, 6.261], [7.098, 10.354, 5.986], [0.736, 2.722, 17.026], [4.008, 8.759, 10.281], [0.276, 7.023, 7.589], [10.452, 10.194, 11.142], [3.824, 6.579, 14.894], [0.234, 3.022, 9.239], [8.124, 0.929, 5.324], [9.392, 7.211, 11.317], [4.341, 2.831, 17.392], [0.716, 2.629, 22.827], [0.717, 7.884, 22.825], [5.969, 3.782, 23.248], [0.603, 10.297, 17.635], [6.004, 4.137, 17.99], [9.47, 9.034, 23.25], [9.467, 10.469, 21.721], [0.615, 1.367, 19.08], [1.115, 7.795, 17.395], [2.461, 9.031, 23.251], [7.716, 7.885, 22.83], [7.716, 1.38, 21.24], [4.216, 1.38, 21.238], [2.467, 5.218, 21.728], [5.967, 9.033, 23.258], [9.467, 6.591, 23.199], [6.011, 5.492, 19.582], [5.515, 8.954, 15.51], [2.881, 4.185, 15.529], [7.558, 8.2, 15.173], [2.5, 9.352, 17.887], [7.729, 1.5, 19.137], [9.394, 10.785, 19.594], [7.72, 4.106, 21.434], [4.216, 6.631, 21.243], [0.72, 6.622, 21.246], [9.214, 1.426, 15.831], [0.718, 4.097, 21.436], [4.216, 7.882, 22.83], [5.964, 1.342, 23.195], [2.465, 10.467, 21.72], [2.678, 9.237, 15.774], [0.716, 9.346, 21.427], [2.469, 6.589, 23.2], [5.968, 5.222, 21.724], [6.594, 8.487, 13.176], [4.187, 1.58, 19.078], [2.498, 5.415, 19.564], [5.966, 10.47, 21.726], [9.47, 5.22, 21.727], [7.686, 6.932, 19.037], [5.927, 8.014, 19.393], [9.477, 5.598, 19.605], [2.548, 4.119, 17.662], [4.187, 10.571, 17.733], [2.464, 3.779, 23.256], [9.406, 3.023, 11.863], [4.217, 4.105, 21.439], [9.443, 8.554, 15.776], [2.546, 7.971, 19.411], [4.225, 6.737, 19.172], [7.753, 2.946, 17.705], [9.465, 1.339, 23.194], [4.217, 9.353, 21.441], [0.716, 1.372, 21.242], [5.911, 2.686, 19.416], [9.648, 2.758, 19.337], [7.715, 6.632, 21.246], [2.374, 2.663, 19.05], [5.871, 9.392, 17.901], [9.467, 3.781, 23.253], [5.965, 6.591, 23.198], [7.94, 3.284, 14.119], [7.717, 2.636, 22.823], [0.85, 6.689, 19.126], [7.716, 9.353, 21.439], [2.465, 1.337, 23.192], [4.216, 2.632, 22.824], [9.431, 4.243, 18.044], [6.035, 10.671, 19.568], [7.694, 10.155, 14.637], [7.236, 8.007, 17.225], [7.732, 4.657, 15.207], [2.388, 10.707, 19.542], [4.759, 2.986, 15.378], [9.393, 4.282, 15.894], [4.203, 7.977, 17.465], [4.226, 5.32, 17.741], [7.766, 6.276, 14.704], [10.152, 8.801, 17.285], [10.285, 2.734, 15.53], [6.18, 4.286, 15.908], [7.762, 2.962, 12.424], [9.496, 8.004, 18.755], [3.964, 8.126, 15.649], [7.765, 5.442, 17.709], [7.523, 0.992, 15.725], [7.317, 10.829, 17.393], [5.952, 1.474, 15.155], [5.447, 6.266, 12.67], [5.857, 10.274, 13.835], [0.566, 2.726, 13.983], [0.764, 5.188, 17.759]]}, "run_times": ["melt and quench of 2 cells with the learned potential PET-MAD, 64 runs (166 atoms): 1,960 to 6,501 s each on 4 vCPUs (AMD EPYC, Intel Xeon).", "r²SCAN relaxation, 128 runs (166 atoms): 92 to 930 s each on 16 vCPUs (AMD EPYC, Intel Xeon).", "HSE06 single point, 4 runs (166 atoms): 463 to 975 s each on 16 vCPUs (AMD EPYC, Intel Xeon)."]}